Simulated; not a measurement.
{"molecule": "Ni(CO)2(NCMe)", "what": "How (acetonitrile)dicarbonylnickel ionises, takes up an electron and breaks into ions, in the gas", "formula": "C4H3NNiO2", "ligands": {"CO": "carbonyl", "NCMe": "acetonitrile"}, "about": "Each species is calculated as one molecule in vacuum, in its lowest form found. Molecules are chosen to fill series, and some have never been made.", "note": "Ni(CO)2(NCMe) has 1 further Ni–C contact at a bonding distance (1.94 Å).", "series": ["The ions of Ni(CO)2L (L neutral), in the gas", "Ions by the loss of CO from Ni(CO)2L (L neutral), in the gas", "Ions by the loss of L from Ni(CO)2L (L neutral), in the gas"], "method": {"program": "PySCF 2.15.1, with density fitting. Our own code converges most of its orbitals, by direct minimisation, moves the atoms, and does some of its sums in a faster order.", "structures": "Relaxed in ωB97X-D3(BJ) and def2-TZVP (def2-SVP on C and H past 12 atoms), with core potentials beyond Kr, and with diffuse s and p functions for an anion. Differences of its forces gave the harmonic vibrations. Hirshfeld's charges and spins rest on spherical, spin-restricted Hartree–Fock atoms in their ground configurations, with fractional fillings.", "search": "A neutral's shapes, conformers and spins were searched with the learned potential OrbMol-v2, and then with DFT. Each ion was relaxed in its likely spins, first in def2-SVP, from the neutral's structure, from forms that the potential proposed and, with up to 8 atoms, from stretched and bent ones. It's the lowest form that any start reached, even if its bonds changed. Other isomers weren't searched for, and may lie lower. Anions were also given a start with an acetonitrile bound side-on. For Ni(CO)2(NCMe) the neutral was also given a start with its acetonitrile side-on, and the ions started from an earlier search's forms too. For Ni(CO)2(NCMe) and Ni(CO)(NCMe)⁻, a low form with other bonds that the search had passed over was then tried in ωB97M-V. DFT then also relaxed Ni(CO)2(NCMe)⁻ and Ni(CO)(NCMe)⁻ from the potential's forms with an acetonitrile split into CH3 and CN on the metal. DFT then also relaxed Ni(CO)2(NCMe)⁻ and Ni(CO)(NCMe)⁻ from the potential's forms with CN on the metal, and the acetonitrile's CH3 on a CO. No neutral had such a start, so an affinity to one of those forms includes the energy of its change of bonds. Whatever its spin, such a further form is given only if, with the shared terms, it's over 0.05 eV below the first in ωB97M-V, and below it in another functional too.", "energies": "Differences of single points on those structures, with all electrons and scalar relativity (X2C), in x2c-TZVPPall with diffuse s, p and d functions (on H, x2c-TZVPall with a diffuse s). Each electronic state is the lowest found in ωB97X-D3(BJ), and the other methods start from it. Open shells are unrestricted, and so is a singlet where that was found to lower it. The main method is ωB97M-V, whose VV10 term is added after convergence, and B2GP-PLYP is a double hybrid. Each species has the spin that is lowest in ωB97M-V, unless all three other functionals put another lower. PBE0, and r²SCAN more so, tend to spread a hole or an extra electron too widely, which makes such ions too stable. An anion counts only if it holds its electron, in ωB97M-V and at its own structure, since the energy of one that doesn't depends on the basis.", "CCSD(T)": "On BHandHLYP's determinant of the same state, in x2c-QZVPPall with diffuse s to f functions (on H, x2c-TZVPPall with diffuse s and p). The empty orbitals are cut to the natural ones with fillings over about 10⁻⁴, and MP2 adds the rest. The valence is correlated, with the outer core of groups 1 to 12 and the filled d shell of groups 13 and 14. It isn't extrapolated to a complete basis.", "shared_terms": "Every method's value includes the same spin–orbit shift, from two-component X2C with Boettger's screening, in a split-valence basis, with 30% exact and 70% non-collinear Slater exchange, whose spin part is scaled where a transition metal's spin would otherwise change. In tests that scaling itself lowered a state by up to 0.14 eV (2% of an ionisation energy), and which states had it isn't recorded. The shift can also miss much of a degenerate level's lowering, which matters most in small radicals of heavy metals. Adiabatic values and thresholds are for 0 K, with the same unscaled zero-point energies. Vertical ones have none. An affinity is positive where the anion lies below the neutral.", "neutrals_whose_search_was_refined_in_PBE0-D3(BJ)_in_dft": ["Ni(CO)2(NCMe)", "CO", "Ni(CO)2", "MeCN"]}, "checks_against_measurements": ["On 24 measured vertical ionisation energies of transition metals' compounds (d⁰ and d¹⁰ halides and oxides, metallocenes and two carbonyls), ωB97M-V is off by a mean of 0.22 eV (2.3%), which passes the limit of 5% that was set beforehand, as do its trends. It had no case like this one, so this counts as unchecked.", "On 23 measured adiabatic ionisation energies of transition metals' compounds (small oxides, carbonyls, Cp compounds and three monofluorides), ωB97M-V is off by a mean of 0.22 eV (2.9%), which passes the limit of 5% that was set beforehand, as do its trends. It had no case like this one, so this counts as unchecked.", "On 36 measured adiabatic electron affinities of transition metals' compounds (mostly oxides and carbonyls, with only two halides), ωB97M-V is off by a mean of 0.20 eV (9.8%), which passes the limit of 12% that was set beforehand, as do its trends. It had no case like this one, so this counts as unchecked.", "On 14 measured vertical detachment energies (two thirds of them of metal halides' closed-shell anions), ωB97M-V is off by a mean of 0.13 eV (2.7%), but that is too few to judge. It gave no value for 1 more. Its mean signed error is -2.0%, and its largest is 0.22 eV. Its differences between related molecules are 17% off, and 5 of the 5 that are clearly not zero have the right sign. The other methods' mean errors are PBE0-D3(BJ) 11.1% on 14, r²SCAN-D4 15.0% on 14, B2GP-PLYP-D3(BJ) 5.4% on 14, CCSD(T) 1.2% on 14.", "On 16 measured thresholds of dissociative ionisation (of halomethanes, three hydrides and three carbonyls), ωB97M-V is off by a mean of 0.25 eV (2.1%), which passes the limit of 3% that was set beforehand, as do its trends. It had no case like this one, so this counts as unchecked.", "Vertical affinities and the other thresholds have no check of their own."], "check_of_the_search": "120 of these molecules, of up to 25 atoms, were drawn at random and calculated again from other starts, with twice the search. Of 63 main-group ones, 59 kept their ionisation energies and adiabatic affinity within 0.05 eV (about 0.5% of an ionisation energy), and in 1 a value changed by over 0.2 eV or only one search found the ion. Of 57 with a transition metal, 54 kept their ionisation energies and adiabatic affinity within 0.05 eV (about 0.5% of an ionisation energy), and in none a value changed by over 0.2 eV or only one search found the ion.", "check_in_a_second_code": "Psi4 1.11 repeated ωB97M-V's single points for 56 small molecules drawn at random, from its own first guess and with no search for the electronic state. Of 99 adiabatic ionisation energies and affinities, 88 agree within 0.02 eV (about 0.2% of an ionisation energy, or 1% of an affinity), and 9 differ by over 0.1 eV. In 8 of those Psi4's total energies are the higher, as they would be if it stopped in a higher state. The median difference is 0.3 meV. ", "doubts": ["Some of these results are doubtful; see the notes after them."], "ionisation": {"vertical_ionisation_energy": {"eV": {"ωB97M-V": 7.92, "PBE0-D3(BJ)": 8.05, "r²SCAN-D4": 8.54, "B2GP-PLYP-D3(BJ)": 9.53, "CCSD(T)": 8.46}, "agreement": "They agree on its sign, and span 1.61 eV (20% of ωB97M-V's).", "of_which_eV": {"spin–orbit": -0.01}}, "adiabatic_ionisation_energy": {"the_ion_is": "rearranged", "eV": {"ωB97M-V": 6.23, "PBE0-D3(BJ)": 6.47, "r²SCAN-D4": 7.22, "B2GP-PLYP-D3(BJ)": 7.97, "CCSD(T)": 6.87}, "agreement": "They agree on its sign, and span 1.74 eV (28% of ωB97M-V's).", "of_which_eV": {"zero-point": -0.03, "spin–orbit": 0.0}}, "the_ion's_relaxation_from_the_neutral's_structure_in_ωB97M-V_eV": -1.67, "the_orbital_that_is_emptied_in_ωB97M-V": {"percent_on": {"Ni 3d": 84, "N 2p": 7}, "rms_radius_Å": 1.0, "without_that_electron_it_is_a": "doublet"}, "notes": ["Ni(CO)2(NCMe)⁺ has 1 stretched or broken Ni–C bond (3.09 Å).", "A spectrum is unlikely to show the adiabatic value, since that form is so unlike the neutral, and a barrier may lie between them."]}, "attachment": {"adiabatic_electron_affinity": {"the_ion_is": "rearranged", "eV": {"ωB97M-V": 1.09, "PBE0-D3(BJ)": 0.9, "r²SCAN-D4": 0.9, "B2GP-PLYP-D3(BJ)": -0.39, "CCSD(T)": 0.85}, "agreement": "They disagree on its sign, and span 1.48 eV (136% of ωB97M-V's).", "of_which_eV": {"zero-point": 0.17, "spin–orbit": 0.0}}, "anion's_vertical_detachment_energy": {"the_ion_is": "rearranged", "eV": {"ωB97M-V": 3.15, "PBE0-D3(BJ)": 3.21, "r²SCAN-D4": 3.17, "B2GP-PLYP-D3(BJ)": 4.21, "CCSD(T)": 2.99}, "agreement": "They agree on its sign, and span 1.22 eV (39% of ωB97M-V's).", "of_which_eV": {"spin–orbit": 0.0}}, "the_extra_electron's_orbital_in_the_relaxed_anion_in_ωB97M-V": {"percent_on": {"Ni 3d": 45, "C 2p": 30, "C 2s": 12, "O 2p": 4, "beyond the free atoms' filled and partly filled shells": 5}, "rms_radius_Å": 1.7, "without_that_electron_it_is_a": "singlet"}, "notes": ["At the neutral's structure, Ni(CO)2(NCMe)⁻ isn't bound in these calculations, so no vertical affinity is given.", "Ni(CO)2(NCMe)⁻ has 1 stretched or broken Ni–N bond (3.16 Å), 1 stretched or broken C–C bond (3.79 Å) and 1 new Ni–C contact at a bonding distance (2.05 Å).", "A spectrum is unlikely to show the adiabatic value, since that form is so unlike the neutral, and a barrier may lie between them.", "In ωB97M-V a doublet form of Ni(CO)2(NCMe)⁻ with no acetonitrile split lies 0.92 eV higher at 0 K, and gives an affinity of 0.17 eV.", "With its dipole of 2.7 D in ωB97M-V, the neutral may hold an electron very weakly at its own structure, farther out than these bases reach."]}, "breaking": {"a_threshold_is": "The least energy that an electron has to bring, for two parts at rest in their lowest forms. An ion can appear later than that, since no barrier or rate of breaking is calculated, and attachment happens only at the molecule's resonances, which aren't calculated either. A negative threshold means that the step gives out energy. To break a bond into neutrals or an ion pair, an electron usually has to excite the molecule first, which can take several eV more than the energy given. Only the breaks that are listed were calculated, and another, such as one within a ligand or the loss of H2 or HX, may need less.", "breaks": [{"parts": [{"species": "Ni(CO)(NCMe)", "name": "(acetonitrile)(carbonyl)nickel", "spins": {"Ni(CO)(NCMe)": "singlet", "Ni(CO)(NCMe)⁺": "doublet", "Ni(CO)(NCMe)⁻": "doublet"}, "in_ωB97M-V_eV": {"adiabatic ionisation energy": 5.95, "adiabatic electron affinity, to Ni(CO)(NCMe)⁻ (rearranged)": 1.72}, "notes": ["Ni(CO)(NCMe)⁻ has 1 stretched or broken Ni–N bond (3.14 Å), 1 stretched or broken C–C bond (3.79 Å) and 2 new Ni–C contacts at a bonding distance (1.98, 2.01 Å).", "In ωB97M-V a doublet form of Ni(CO)(NCMe)⁻ with no acetonitrile split lies 1.34 eV higher at 0 K, and gives an affinity of 0.37 eV."]}, {"species": "CO", "name": "carbon monoxide", "spins": {"CO": "singlet", "CO⁺": "doublet"}, "in_ωB97M-V_eV": {"adiabatic ionisation energy": 14.21}, "notes": ["No form of CO⁻ was found that holds its electron and lies less than 1 eV above CO, in ωB97X-D3(BJ) and without zero-point energy."]}], "thresholds": [{"bond dissociation energy at 0 K": "Ni(CO)2(NCMe) → Ni(CO)(NCMe) + CO", "eV": {"ωB97M-V": 1.11, "PBE0-D3(BJ)": 1.3, "r²SCAN-D4": 1.65, "B2GP-PLYP-D3(BJ)": 1.27, "CCSD(T)": 1.19}, "agreement": "They agree on its sign, and span 0.54 eV (49% of ωB97M-V's).", "of_which_eV": {"zero-point": -0.08, "spin–orbit": 0.0}}, {"dissociative ionisation": "e⁻ + Ni(CO)2(NCMe) → Ni(CO)(NCMe)⁺ + CO + 2 e⁻", "eV": {"ωB97M-V": 7.06, "PBE0-D3(BJ)": 7.47, "r²SCAN-D4": 8.5, "B2GP-PLYP-D3(BJ)": 9.02, "CCSD(T)": 7.89}, "agreement": "They agree on its sign, and span 1.96 eV (28% of ωB97M-V's).", "of_which_eV": {"zero-point": -0.08, "spin–orbit": -0.01}, "dissociation_energy_of_Ni(CO)2(NCMe)⁺_into_these_in_ωB97M-V_eV": 0.83}, {"dissociative ionisation": "e⁻ + Ni(CO)2(NCMe) → Ni(CO)(NCMe) + CO⁺ + 2 e⁻", "eV": {"ωB97M-V": 15.33, "PBE0-D3(BJ)": 15.28, "r²SCAN-D4": 15.48, "B2GP-PLYP-D3(BJ)": 15.3, "CCSD(T)": 15.19}, "agreement": "They agree on its sign, and span 0.29 eV (2% of ωB97M-V's).", "of_which_eV": {"zero-point": -0.08, "spin–orbit": 0.0}, "dissociation_energy_of_Ni(CO)2(NCMe)⁺_into_these_in_ωB97M-V_eV": 9.1}, {"dissociative attachment": "e⁻ + Ni(CO)2(NCMe) → Ni(CO)(NCMe)⁻ (rearranged) + CO", "eV": {"ωB97M-V": -0.61, "PBE0-D3(BJ)": -0.2, "r²SCAN-D4": 0.19, "B2GP-PLYP-D3(BJ)": 1.07, "CCSD(T)": -0.18}, "agreement": "They disagree on its sign, and span 1.68 eV (275% of ωB97M-V's).", "of_which_eV": {"zero-point": -0.26, "spin–orbit": 0.0}, "dissociation_energy_of_Ni(CO)2(NCMe)⁻_into_these_in_ωB97M-V_eV": 0.48}, {"ion pair": "e⁻ + Ni(CO)2(NCMe) → Ni(CO)(NCMe)⁻ (rearranged) + CO⁺ + e⁻", "eV": {"ωB97M-V": 13.61, "PBE0-D3(BJ)": 13.78, "r²SCAN-D4": 14.02, "B2GP-PLYP-D3(BJ)": 15.1, "CCSD(T)": 13.82}, "agreement": "They agree on its sign, and span 1.49 eV (11% of ωB97M-V's).", "of_which_eV": {"zero-point": -0.26, "spin–orbit": 0.0}}]}, {"parts": [{"species": "Ni(CO)2", "name": "dicarbonylnickel", "spins": {"Ni(CO)2": "singlet", "Ni(CO)2⁺": "doublet", "Ni(CO)2⁻": "doublet"}, "in_ωB97M-V_eV": {"adiabatic ionisation energy": 7.22, "adiabatic electron affinity": 0.46}}, {"species": "MeCN", "name": "acetonitrile", "spins": {"MeCN": "singlet", "MeCN⁺": "doublet"}, "in_ωB97M-V_eV": {"adiabatic ionisation energy": 11.86}, "notes": ["No form of MeCN⁻ was found that holds its electron and lies less than 1 eV above MeCN, in ωB97X-D3(BJ) and without zero-point energy."]}], "thresholds": [{"bond dissociation energy at 0 K": "Ni(CO)2(NCMe) → Ni(CO)2 + MeCN", "eV": {"ωB97M-V": 0.95, "PBE0-D3(BJ)": 1.06, "r²SCAN-D4": 1.29, "B2GP-PLYP-D3(BJ)": 1.14, "CCSD(T)": 1.11}, "agreement": "They agree on its sign, and span 0.34 eV (36% of ωB97M-V's).", "of_which_eV": {"zero-point": -0.07, "spin–orbit": 0.0}}, {"dissociative ionisation": "e⁻ + Ni(CO)2(NCMe) → Ni(CO)2⁺ + MeCN + 2 e⁻", "eV": {"ωB97M-V": 8.17, "PBE0-D3(BJ)": 8.56, "r²SCAN-D4": 9.6, "B2GP-PLYP-D3(BJ)": 10.12, "CCSD(T)": 8.98}, "agreement": "They agree on its sign, and span 1.95 eV (24% of ωB97M-V's).", "of_which_eV": {"zero-point": -0.06, "spin–orbit": -0.01}, "dissociation_energy_of_Ni(CO)2(NCMe)⁺_into_these_in_ωB97M-V_eV": 1.94}, {"dissociative ionisation": "e⁻ + Ni(CO)2(NCMe) → Ni(CO)2 + MeCN⁺ + 2 e⁻", "eV": {"ωB97M-V": 12.82, "PBE0-D3(BJ)": 12.84, "r²SCAN-D4": 12.97, "B2GP-PLYP-D3(BJ)": 13.2, "CCSD(T)": 13.25}, "agreement": "They agree on its sign, and span 0.43 eV (3% of ωB97M-V's).", "of_which_eV": {"zero-point": -0.21, "spin–orbit": 0.0}, "dissociation_energy_of_Ni(CO)2(NCMe)⁺_into_these_in_ωB97M-V_eV": 6.59}, {"dissociative attachment": "e⁻ + Ni(CO)2(NCMe) → Ni(CO)2⁻ + MeCN", "eV": {"ωB97M-V": 0.49, "PBE0-D3(BJ)": 0.38, "r²SCAN-D4": 0.51, "B2GP-PLYP-D3(BJ)": 2.43, "CCSD(T)": 0.72}, "agreement": "They agree on its sign, and span 2.05 eV (418% of ωB97M-V's).", "of_which_eV": {"zero-point": -0.09, "spin–orbit": 0.0}, "dissociation_energy_of_Ni(CO)2(NCMe)⁻_into_these_in_ωB97M-V_eV": 1.58}, {"ion pair": "e⁻ + Ni(CO)2(NCMe) → Ni(CO)2⁻ + MeCN⁺ + e⁻", "eV": {"ωB97M-V": 12.36, "PBE0-D3(BJ)": 12.17, "r²SCAN-D4": 12.19, "B2GP-PLYP-D3(BJ)": 14.5, "CCSD(T)": 12.86}, "agreement": "They agree on its sign, and span 2.33 eV (19% of ωB97M-V's).", "of_which_eV": {"zero-point": -0.23, "spin–orbit": 0.0}}]}], "notes": ["In ωB97M-V the lowest dissociative ionisation here is e⁻ + Ni(CO)2(NCMe) → Ni(CO)(NCMe)⁺ + CO + 2 e⁻, at 7.06 eV. It's the lowest in the other methods too.", "In ωB97M-V the lowest dissociative attachment here is e⁻ + Ni(CO)2(NCMe) → Ni(CO)(NCMe)⁻ (rearranged) + CO, at -0.61 eV. It's the lowest in the other methods too.", "Of the thresholds given, the lowest whose ion keeps its own bonds is e⁻ + Ni(CO)2(NCMe) → Ni(CO)2⁻ + MeCN, at 0.49 eV."]}, "structures": [{"species": "Ni(CO)2(NCMe)", "spin": "singlet", "in_ωB97X-D3(BJ)": {"parts": [{"part": "Ni", "count": 1, "Hirshfeld_charge_e": 0.03}, {"part": "CO", "count": 1, "distances_Å": {"Ni–C": 1.825}, "Hirshfeld_charge_e": 0.04}, {"part": "CO", "count": 1, "distances_Å": {"Ni–C": 1.772}, "Hirshfeld_charge_e": -0.02}, {"part": "NCMe", "count": 1, "distances_Å": {"Ni–N": 1.965}, "Hirshfeld_charge_e": -0.06}], "angles_degrees": {"C–Ni–C": [113], "C–Ni–N": [105, 141]}, "zero_point_energy_eV": 1.73, "atoms_Å": "Ni 0.000 0.000 0.000; C 0.127 0.127 1.816; O 0.194 0.239 2.941; C -0.317 1.552 -0.795; O -0.514 2.550 -1.304; C -0.065 -1.308 -2.893; C 0.083 -1.314 -1.422; N 0.280 -1.903 -0.403; H 0.659 -0.620 -3.332; H 0.091 -2.311 -3.292; H -1.065 -0.960 -3.156"}}, {"species": "Ni(CO)2(NCMe)⁺", "spin": "doublet", "⟨S²⟩_in_ωB97M-V": 0.76, "starts_relaxed": {"by the learned potential": 26, "by DFT": 4}, "in_ωB97X-D3(BJ)": {"parts": [{"part": "Ni", "count": 1, "Hirshfeld_charge_e": 0.28, "Hirshfeld_spin": 0.92}, {"part": "CO", "count": 1, "distances_Å": {"Ni–C": 1.916}, "Hirshfeld_charge_e": 0.2, "Hirshfeld_spin": 0.03}, {"part": "CO", "count": 1, "distances_Å": {"Ni–C": 1.942}, "Hirshfeld_charge_e": 0.19, "Hirshfeld_spin": 0.02}, {"part": "NCMe", "count": 1, "distances_Å": {"Ni–N": 1.942}, "Hirshfeld_charge_e": 0.33, "Hirshfeld_spin": 0.03}], "angles_degrees": {"C–Ni–C": [102], "C–Ni–N": [107, 151]}, "zero_point_energy_eV": 1.703, "atoms_Å": "Ni 0.000 0.000 0.000; C -0.408 0.998 1.584; O -0.634 1.590 2.507; C 1.770 0.659 -0.452; O 2.791 1.033 -0.719; C -1.229 -3.079 -3.100; C -0.811 -2.092 -2.119; N -0.481 -1.314 -1.347; H -1.347 -4.046 -2.608; H -2.180 -2.770 -3.538; H -0.470 -3.153 -3.880"}}, {"species": "Ni(CO)2(NCMe)⁻", "spin": "doublet", "⟨S²⟩_in_ωB97M-V": 0.76, "starts_relaxed": {"by the learned potential": 26, "by DFT": 6}, "in_ωB97X-D3(BJ)": {"parts": [{"part": "Ni", "count": 1, "Hirshfeld_charge_e": 0.02, "Hirshfeld_spin": 0.81}, {"part": "CO", "count": 2, "distances_Å": {"Ni–C": 1.834}, "Hirshfeld_charge_e": -0.07, "Hirshfeld_spin": 0.03}, {"part": "NCMe", "count": 1, "distances_Å": {"Ni–N": 3.161}, "Hirshfeld_charge_e": -0.89, "Hirshfeld_spin": 0.14}], "angles_degrees": {"C–Ni–C": [123], "C–Ni–N": [107]}, "zero_point_energy_eV": 1.562, "atoms_Å": "Ni 0.000 0.000 0.000; C -0.249 0.447 1.761; O -0.323 0.532 2.898; C 1.577 0.278 -0.893; O 2.616 0.257 -1.369; C 0.555 -1.908 0.501; C -1.433 0.930 -1.039; N -2.275 1.453 -1.644; H 1.455 -1.968 1.125; H -0.260 -2.397 1.049; H 0.746 -2.489 -0.410"}}], "notes_on_the_results": {"doubts": ["ωB97M-V is 0.83 eV from CCSD(T) for e⁻ + Ni(CO)2(NCMe) → Ni(CO)(NCMe)⁺ + CO + 2 e⁻ (and over 0.35 eV for the vertical ionisation energy, the adiabatic ionisation energy and 4 more thresholds), so the main value is unsure.", "CCSD(T) is unsure, since its triples move it by 1.38 eV for e⁻ + Ni(CO)2(NCMe) → Ni(CO)2⁺ + MeCN + 2 e⁻ (and over 0.6 eV for the vertical ionisation energy, the adiabatic ionisation energy and 3 more thresholds).", "The double hybrid lies 2.14 eV outside the other functionals' range for e⁻ + Ni(CO)2(NCMe) → Ni(CO)2⁻ + MeCN⁺ + e⁻ (and over 0.6 eV for the adiabatic ionisation energy, the vertical ionisation energy, the anion's vertical detachment energy, the adiabatic electron affinity and 3 more thresholds). Either side may be wrong, as where one determinant describes a species badly.", "The methods disagree on the form of Ni(CO)2(NCMe): another is lower in B2GP-PLYP-D3(BJ), by up to 0.22 eV.", "The methods disagree on the form of Ni(CO)2(NCMe)⁻: another is lower in B2GP-PLYP-D3(BJ), by up to 0.55 eV.", "In the reference determinant of CCSD(T), Ni(CO)2⁻ is a mixture of spins (⟨S²⟩ is 1.10, against 0.75 for a pure doublet), which makes CCSD(T) and B2GP-PLYP-D3(BJ) less sure.", "In the reference determinant of B2GP-PLYP-D3(BJ), Ni(CO)2(NCMe) at the anion's structure is a mixture of spins (⟨S²⟩ is 0.83, against 0.00 for a pure singlet), which makes B2GP-PLYP-D3(BJ) less sure."]}, "run_times": ["ωB97X-D3(BJ) relaxations of a neutral species, with its vibrations, and its single points in four functionals and with spin–orbit coupling, and its ions at that structure, its Hartree–Fock orbitals and its dipole in small fields, in PySCF (11 atoms): 1,675 s on 8 vCPUs (Intel Xeon).", "CCSD(T) in a quadruple-zeta basis, in PySCF, 7 runs (11 atoms): 452 to 7,361 s each on 32 vCPUs (AMD EPYC, Intel Xeon).", "search over the ions' shapes, conformers and spins, with the learned potential OrbMol-v2, 4 runs (5 to 11 atoms): 16 to 39 s each on 4 vCPUs (AMD EPYC, Intel Xeon).", "ωB97X-D3(BJ) relaxations of a cation, with its vibrations, and its single points in four functionals and with spin–orbit coupling, in PySCF (11 atoms): 1,835 s on 8 vCPUs (AMD EPYC).", "ωB97X-D3(BJ) relaxations of an anion, with its vibrations, and its single points in four functionals and with spin–orbit coupling, in PySCF (11 atoms): 2,602 s on 8 vCPUs (AMD EPYC).", "ωB97X-D3(BJ) relaxations of a neutral species, with its vibrations, and its single points in four functionals and with spin–orbit coupling, and its ions at that structure, its Hartree–Fock orbitals and its dipole in small fields, in PySCF, 5 runs (2 to 11 atoms): 21 to 974 s each on 4 vCPUs (AMD EPYC).", "ωB97X-D3(BJ) relaxations of an anion, with its vibrations, and its single points in four functionals and with spin–orbit coupling, in PySCF, 6 runs (5 to 11 atoms): 806 to 3,508 s each on 4 vCPUs (AMD EPYC, Intel Xeon).", "search over shapes, conformers and spins, with the learned potential OrbMol-v2 (9 atoms): 28 s on 4 vCPUs (Intel Xeon).", "CCSD(T) in a quadruple-zeta basis, in PySCF, 13 runs (5 to 9 atoms): 167 to 2,519 s each on 16 vCPUs (AMD EPYC, Intel Xeon).", "ωB97X-D3(BJ) relaxations of a cation, with its vibrations, and its single points in four functionals and with spin–orbit coupling, in PySCF, 4 runs (2 to 9 atoms): 26 to 702 s each on 4 vCPUs (AMD EPYC).", "ωB97X-D3(BJ) relaxations of an anion, with a single point in ωB97M-V, in PySCF (9 atoms): 92 s on 4 vCPUs (AMD EPYC).", "CCSD(T) in a quadruple-zeta basis, in PySCF, 4 runs (2 to 6 atoms): 7 to 49 s each on 4 vCPUs (AMD EPYC, Intel Xeon).", "ωB97X-D3(BJ) relaxations of an anion, in PySCF, 2 runs (2 to 6 atoms): 14 to 135 s each on 4 vCPUs (AMD EPYC).", "a repeat of two charges' ωB97M-V single points, for the orbital between them, in PySCF (11 atoms): 55 s on 8 vCPUs (Intel Xeon)."]}